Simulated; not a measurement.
{"formula": "Ni3ZnC", "space_group": "Pm-3m", "property": "plasma frequency and Fermi velocity", "method": {"name": "r²SCAN", "program": "The DFT code and BoltzTraP2 26.3.1", "known_error": "In our tests on 28 metals, its plasma frequencies missed the measured ones by 13% in the median and were mostly too high, most of all in the magnets Fe and FeSn, at 1.7 and 2.6 times the measured."}, "notes": ["BoltzTraP2 interpolated the bands from 146 irreducible k-points. The sums over the Fermi surface are at 300 K, without spin–orbit coupling. The plasma frequency is Drude's, unscreened. All electrons are taken to have one mean free path λ, which isn't calculated. Correlations that make electrons heavier are left out."], "structure": {"cell": {"a": 3.732}, "sites": [["Ni", "3c", 0, 0.5, 0.5], ["Zn", "1a", 0, 0, 0], ["C", "1b", 0.5, 0.5, 0.5]], "relaxed_in": "r²SCAN", "starting_structure": "a calculated one from the Materials Project"}, "values": {"plasma_frequency_eV": 3.72, "rms_fermi_velocity_1e5_m_per_s": 2.54, "resistivity_times_mean_free_path_1e-16_ohm_m2": 10.6}, "ground_state": {"method": "r²SCAN", "program": "dft", "energy_above_hull_meV_per_atom": 108, "magnetic_order": "none"}, "run_times": {"this_property": ["r²SCAN single point with band energies, 3 runs (5 atoms, 864 k-points): from 5 s (bands at 60 k-points) to 7 s (bands at 320 k-points) on 4 vCPUs (AMD EPYC), summing to 18 s.", "BoltzTraP2, band interpolation and Boltzmann transport, 2 runs (5 atoms, 3 bands): 5 s (146 irreducible k-points) and 6 s (60 irreducible k-points) on 4 vCPUs (AMD EPYC).", "Together these used 1.9 vCPU-minutes."]}}